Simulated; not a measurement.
{"formula": "SrP2O6", "space_group": "P2_1/c", "property": "Bader charges", "method": {"name": "r²SCAN, with Bader's analysis of the density", "program": "our DFT code", "known_error": "In our tests on over 100 crystals, our DFT code's and VASP's mean charges of an element differed by 0.01 e in the median, and by about 0.3 e at most, in perchlorates, where our DFT code's match a calculation with all the electrons."}, "notes": ["Sites are numbered by element in the order of the structure's list, and are given only where an element's atoms differ by 0.05 e or more.", "A Bader charge is not an oxidation state: in a salt it's usually smaller, and in an alloy it also counts how the atoms share the space.", "Our own script averages the atoms' charges, and gives any maximum of the density on a bond between two like atoms of a non-metal or metalloid to those atoms.", "The remaining notes are on the crystal's structure and ground state.", "The gap in r²SCAN is typically 20 to 30% too narrow, by our tests."], "caution": "The crystal's structure or ground state is in some doubt; see the notes after the results.", "structure": {"cell": {"a": 4.505, "b": 10.923, "c": 10.41, "beta": 91.67}, "sites": [["Sr", "4e", 0.0294, 0.1926, 0.0138], ["P", "4e", 0.0698, 0.5125, 0.7834], ["P", "4e", 0.4358, 0.6519, 0.2071], ["O", "4e", 0.0175, 0.121, 0.6431], ["O", "4e", 0.0411, 0.5141, 0.6398], ["O", "4e", 0.1012, 0.6109, 0.1693], ["O", "4e", 0.395, 0.0279, 0.3306], ["O", "4e", 0.4695, 0.6732, 0.348], ["O", "4e", 0.4985, 0.2485, 0.8858]], "relaxed_in": "r²SCAN", "starting_structure": "a calculated one from the Materials Project"}, "values": {"mean_charges_e": {"Sr": 1.74, "P": 3.86, "O": -1.58}, "charges_of_unlike_sites_e": {"O1": -1.55, "O2": -1.57, "O3": -1.61, "O4": -1.6, "O5": -1.56, "O6": -1.56}, "mean_basin_volumes_Å3": {"Sr": 17.5, "P": 2.9, "O": 17.1}}, "ground_state": {"method": "r²SCAN", "program": "our DFT code", "energy_above_hull_meV_per_atom": 7, "magnetic_order": "none"}, "notes_on_the_results": {"notes": ["The remaining notes are on the crystal's structure and ground state.", "The crystal lies 7 meV per atom above another structure of this formula, a measured one (COD 8104077) in space group P2_1/c too but with its atoms arranged differently."]}, "run_times": {"this_property": ["Our DFT code, r²SCAN single point with Bader charges (36 atoms, 84 k-points): 21 s on 16 vCPUs (AMD EPYC)."]}}